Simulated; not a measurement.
{"formula": "C13H12Br2N4OZn", "space_group": "P-1", "property": "relaxed structure and formation energy", "method": {"name": "r²SCAN+rVV10", "program": "dft", "known_error": "On molecular and organic crystals with hydrogen in our tests, none with a Hubbard U, it put 14 formation energies 0.1 eV per atom below their measured enthalpies, and made volumes 5% too small, on average. Its competing phases and elements may have used any of our builds. Put on one zero, their energies agreed within 0.13 meV per atom in nine of ten, but about one magnetic run in fifty ended in another state."}, "notes": ["The hull is built from a list of measured and predicted phases of these elements, in the same method. Most of those were relaxed by a learned potential and then loosely by DFT, which in a few left the potential's cell as it was.", "The formation energy leaves out zero-point energy, which matters with so much hydrogen, and in our tests those of compounds rich in N–H bonds lay 0.06 to 0.19 eV per atom below their measured enthalpies.", "The cohesive energy is relative to free atoms, and not to free molecules.", "An organic compound can lie far above the hull and still keep, since its bonds change only over high barriers.", "The groups are judged by their atoms' distances, and leave out bonds to metals.", "A label such as C1 counts that element's sites, in the structure's order.", "The formation energy is relative to hcp Zn, graphite, O₂ molecules, N₂ molecules, H₂ molecules and solid Br₂.", "Our list of phases has no other structure of this formula, so none was compared."], "caution": "Some of these results are doubtful; see the notes after them.", "values": {"formation_energy_eV_per_atom": -0.157, "energy_above_hull_meV_per_atom": 232, "cohesive_energy_eV_per_atom": 4.85, "band_gap_eV": 1.8, "gap_is_direct": false, "least_direct_gap_eV": 1.85, "density_g_per_cm3": 2.15, "volume_Å3_per_atom": 10.91, "magnetic_order": "none", "covalent_groups_of_non_metals_per_formula_unit": {"C13H12N4O": 1}, "dimensions_of_bonding": 0, "is_polar": false, "nearest_neighbours_Å": {"N–H": 1.03, "C–H": 1.08, "C–O": 1.26, "C–N": 1.3, "C–C": 1.37, "Zn–N": 2.03, "Zn–Br": 2.4}, "neighbours": {"Zn": "2 N at 2.03 and 2.20 Å, 1 O at 2.21 Å and 2 Br at 2.40 and 2.43 Å", "C1": "3 H at 1.09 Å and 1 C at 1.48 Å", "C2, C5, C8, C11 and C12": "1 H at 1.08 Å and 2 C at 1.37 to 1.40 Å (C–C–C 118 to 120°)", "C3, C4 and C10": "1 H at 1.08 Å, 1 N at 1.33 to 1.35 Å and 1 C at 1.37 to 1.39 Å (N–C–C 119 to 123°)", "C6": "1 O at 1.26 Å, 1 N at 1.34 Å and 1 C at 1.49 Å", "C7 and C13": "1 N at 1.30 to 1.35 Å and 2 C at 1.39 to 1.48 Å", "C9": "3 C (1 at 1.39, 1 at 1.40 and 1 at 1.49 Å)", "O": "1 C at 1.26 Å and 1 Zn at 2.21 Å (C–O–Zn 108°)", "N1": "2 C at 1.33 and 1.35 Å (119° apart) and 1 Zn at 2.20 Å", "N2": "1 H at 1.03 Å and 2 C at 1.34 and 1.35 Å (C–N–C 123°)", "N3": "1 C at 1.34 Å and 1 N at 1.35 Å (C–N–N 110°)", "N4": "1 C at 1.30 Å, 1 N at 1.35 Å (C–N–N 119°) and 1 Zn at 2.03 Å", "H1, H2, H3, H4, H5, H6, H7, H8, H9, H10 and H11": "1 C at 1.08 to 1.09 Å", "H12": "1 N at 1.03 Å, facing 1 Br at 2.55 Å (N–H···Br 137°)", "Br1 and Br2": "1 Zn at 2.40 to 2.43 Å"}, "lowest_mixture_of_other_formulas": [{"formula": "C", "share_of_atoms": 0.379}, {"formula": "Zn(NH3)2(NH2)Br", "space_group": "P2_1/c", "share_of_atoms": 0.197, "formation_energy_eV_per_atom": -0.527, "structure_is_from": "OQMD"}, {"formula": "Zn(NH3)2Br2", "space_group": "Pnma", "share_of_atoms": 0.167, "formation_energy_eV_per_atom": -0.655, "structure_is_by_analogy": true}, {"formula": "NH4CH2O2N", "space_group": "Ibam", "share_of_atoms": 0.167, "formation_energy_eV_per_atom": -0.731, "structure_is_from": "the Materials Project"}, {"formula": "NH4Br", "space_group": "P-43m", "share_of_atoms": 0.091, "formation_energy_eV_per_atom": -0.6, "structure_is_from": "the Materials Project"}], "energy_above_that_mixture_meV_per_atom": 232}, "structure": {"cell": {"a": 7.401, "b": 7.628, "c": 14.748, "alpha": 93.75, "beta": 103.06, "gamma": 115.43}, "sites": [["Zn", "2i", 0.2011, 0.2106, 0.2611], ["C", "2i", 0.1516, 0.3541, 0.6258], ["C", "2i", 0.2353, 0.5446, 0.9803], ["C", "2i", 0.2727, 0.6412, 0.9058], ["C", "2i", 0.2995, 0.1175, 0.4696], ["C", "2i", 0.2937, 0.6057, 0.4797], ["C", "2i", 0.3561, 0.4948, 0.1438], ["C", "2i", 0.3651, 0.5149, 0.64], ["C", "2i", 0.3699, 0.7197, 0.4147], ["C", "2i", 0.3927, 0.6063, 0.0653], ["C", "2i", 0.382, 0.1435, 0.0033], ["C", "2i", 0.4231, 0.139, 0.56], ["C", "2i", 0.4133, 0.2338, 0.9267], ["C", "2i", 0.4278, 0.6359, 0.569], ["O", "2i", 0.1785, 0.3539, 0.1361], ["N", "2i", 0.3711, 0.2253, 0.4068], ["N", "2i", 0.461, 0.7931, 0.916], ["N", "2i", 0.4718, 0.4448, 0.784], ["N", "2i", 0.4866, 0.4449, 0.2832], ["H", "2i", 0.0687, 0.4061, 0.6645], ["H", "2i", 0.0865, 0.4179, 0.9714], ["H", "2i", 0.0627, 0.3054, 0.5515], ["H", "2i", 0.1605, 0.2306, 0.6565], ["H", "2i", 0.1583, 0.6038, 0.8381], ["H", "2i", 0.1359, 0.0111, 0.4462], ["H", "2i", 0.1342, 0.491, 0.4597], ["H", "2i", 0.2361, 0.0225, 0.0045], ["H", "2i", 0.2701, 0.6983, 0.3444], ["H", "2i", 0.2881, 0.1838, 0.8618], ["H", "2i", 0.3577, 0.0483, 0.6091], ["H", "2i", 0.4912, 0.8634, 0.8601], ["Br", "2i", 0.1152, 0.8235, 0.7069], ["Br", "2i", 0.1892, 0.9096, 0.1878]], "relaxed_in": "r²SCAN+rVV10", "before_relaxation": {"source": "a measured one from the Crystallography Open Database", "space_group": "P-1", "cell": {"a": 7.533, "b": 7.832, "c": 14.735, "alpha": 93.27, "beta": 103.01, "gamma": 116}, "sites": [["Zn", "2i", 0.1985, 0.2095, 0.2578], ["C", "2i", 0.1564, 0.3592, 0.6267], ["C", "2i", 0.2301, 0.5382, 0.9787], ["C", "2i", 0.2627, 0.6339, 0.9036], ["C", "2i", 0.3005, 0.1155, 0.4691], ["C", "2i", 0.3006, 0.6077, 0.4799], ["C", "2i", 0.356, 0.4914, 0.1431], ["C", "2i", 0.3697, 0.517, 0.6415], ["C", "2i", 0.3748, 0.7216, 0.415], ["C", "2i", 0.3869, 0.6007, 0.0627], ["C", "2i", 0.3972, 0.1497, 0.0074], ["C", "2i", 0.4231, 0.1373, 0.5591], ["C", "2i", 0.4236, 0.2392, 0.9303], ["C", "2i", 0.4311, 0.6375, 0.5691], ["O", "2i", 0.1799, 0.3521, 0.1358], ["N", "2i", 0.3701, 0.2241, 0.4057], ["N", "2i", 0.4453, 0.7856, 0.9129], ["N", "2i", 0.4737, 0.4469, 0.7866], ["N", "2i", 0.4844, 0.4418, 0.2827], ["H", "2i", 0.0598, 0.4134, 0.6165], ["H", "2i", 0.1011, 0.43, 0.973], ["H", "2i", 0.1208, 0.2633, 0.5712], ["H", "2i", 0.1485, 0.2975, 0.6827], ["H", "2i", 0.1566, 0.5925, 0.8459], ["H", "2i", 0.1609, 0.0191, 0.4517], ["H", "2i", 0.1616, 0.51, 0.4634], ["H", "2i", 0.269, 0.0431, 0.0046], ["H", "2i", 0.2876, 0.7026, 0.3536], ["H", "2i", 0.3153, 0.1934, 0.8732], ["H", "2i", 0.3688, 0.0566, 0.6021], ["H", "2i", 0.466, 0.839, 0.867], ["Br", "2i", 0.1104, 0.8232, 0.7064], ["Br", "2i", 0.1907, 0.917, 0.1877]]}}, "measured": ["Measured at 132 K: a = 7.533 Å, b = 7.832 Å, c = 14.735 Å, α = 93.27°, β = 103.01° and γ = 116.00° (Afkhami et al., CrystEngComm, 2016; COD 7225006). The relaxed volume is 3.9% smaller. In the measured cell, the relaxed fractional coordinates put every atom but H within 0.11 Å of its measured place, and every H within 0.71 Å. A measured place of H is often rough, above all where it was found with X-rays, which hardly see H and put it too near the atom that it is bonded to."], "notes_on_the_results": {"notes": ["DFT reaches this structure both by itself and after a learned potential has taken the relaxation's first steps. No distortion of lower symmetry was looked for, except any that an order of spins or orbitals brings, so the crystal may be unstable against one.", "The strongest bonds, judged by their lengths, form separate ZnC₁₃ON₄H₁₂Br₂ groups, and the shortest contact between those is H–H at 2.23 Å. Between atoms other than H it is C–N at 3.21 Å.", "No moments survive from a start with parallel spins.", "The band gap is indirect, from the zone-boundary point k = (0.5, −0.5, 0) to a point near k = (0.22, 0.14, −0.48). The least direct gap lies at a point near k = (0, 0.3, −0.17). Here k is in the reciprocal axes of the conventional cell.", "In our tests on crystals of molecules, so narrow a gap in r²SCAN+rVV10 was typically 25 to 40% narrower than HSE06's, which may itself be too narrow."]}, "run_times": {"relaxation_and_ground_state": ["The learned potential PET-MAD, first guess at the structure, which DFT may not use (66 atoms): 40 s on 4 vCPUs (Intel Xeon).", "r²SCAN+rVV10 single point, 2 runs (66 atoms, 18 k-points, spin-polarised): 21 to 27 s each on 16 vCPUs (AMD EPYC).", "r²SCAN+rVV10 relaxation, 3 runs (66 atoms): from 44 s (18 k-points, 13 steps) to 70 s (12 k-points, 15 steps) on 16 vCPUs, summing to 2.6 min.", "r²SCAN+rVV10 single point with band energies, 3 runs (66 atoms, 18 k-points): from 18 s (bands at 30 k-points) to 40 s (bands at 75 k-points) on 16 vCPUs (AMD EPYC), summing to 79 s.", "Together these used 79 vCPU-minutes."]}}